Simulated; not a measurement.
{"material": "In₀.₀₆₂₅Al₀.₈₁₂₅Ga₀.₁₂₅N/Al₀.₉₃₇₅Ga₀.₀₆₂₅N on AlN(0001)", "family": "junctions of wurtzite nitrides and oxides", "design": {"substrate": "AlN", "face": "0001", "first": "In0.0625Al0.8125Ga0.125N", "second": "Al0.9375Ga0.0625N"}, "junction": "In₀.₀₆₂₅Al₀.₈₁₂₅Ga₀.₁₂₅N/Al₀.₉₃₇₅Ga₀.₀₆₂₅N on AlN(0001)", "substrate": "AlN", "face": "0001", "method": "VASP. Each layer is strained to the substrate's lattice and relaxed in r²SCAN+rVV10. Its band edges are HSE06's, plus the shift that spin–orbit coupling gives the valence edge in r²SCAN. A superlattice of the two, relaxed in r²SCAN, lines them up. An alloy's conduction edge is the centre of its lowest unfolded valley.", "check_against_measurements": {"summary": "Against ten measured wurtzite junctions, all with GaN or ZnO as one side, changes in the barrier for holes were worse than predicting none. That comes from ScAlN on GaN, which missed a second-hand value (Jin et al., 2020, as quoted by Lonergan et al., 2026) by 0.79 eV. Our DFT code gives the same barrier within 0.01, and the cause is unchecked. Scandium was left out of these rules after that was seen. The other nine missed by 0.07 on average, where their measured barriers average only 0.11 and none is over 0.25, so they miss the bar too. Of four barriers for electrons, two came out at about half the measured value, and one at over twice it. Larger barriers are unchecked, and the gaps weren't scored.", "properties": {"barrier for electrons": {"bar": "missed, with only four measured junctions against the six needed, which were 0.18 eV off on barriers that average 0.33", "least_change_taken_as_resolved": "0.35 eV"}, "barrier for holes": {"bar": "missed, with an error in a change of 0.25 eV, or 0.09 without one junction with scandium, where predicting no change has 0.17 and the bar is half of that", "least_change_taken_as_resolved": "0.35 eV"}}, "failed": {"barrier for holes, counting one junction with scandium, which was then left out of the family": "an error in a change of 0.25 eV, against a bar of 0.09 and 0.17 for predicting no change"}}, "limits": "The atoms are at rest and the interfaces abrupt. Each layer is taken as coherent and uniform, whether or not it could be grown so. This method's gaps are mostly too small, by up to about 0.3 eV in cubic III–V compounds, 0.5 in cubic II–VI ones and 0.9 in ZnO, so it can close a narrow gap that is really open. On this polar face the layers' polarisation gives them fields. The barriers are the steps at the interfaces, without those. An alloy's small cell can split its top valence bands without any strain, which lifts its valence edge. The small cell also mixes the valleys, so the conduction edge can lie 0.3 eV above the cell's lowest level, and is then uncertain by about 0.1. The line-up is the mean over two cuts of the alloy's cell, of which the first is shown.", "definition": "A barrier is the step in energy that a carrier meets in passing from the first layer into the second, as the mean of the superlattice's two interfaces. For electrons it is the second layer's conduction edge less the first's, and for holes the first layer's valence edge less the second's.", "barriers_eV": {"HSE06": {"electrons": 0.52, "holes": 0.205}, "HSE06 with spin–orbit coupling": {"electrons": 0.52, "holes": 0.212}}, "alignment_as_calculated": "of type I, with both carriers in the first layer, though its smaller barrier is near enough to zero for the method's error to change the type", "fields_along_0001_in_the_superlattices_layers_MV_per_cm": [-1.9, 2.3], "first_layer": {"material": "In0.0625Al0.8125Ga0.125N", "cell": "one special quasirandom structure of 32 atoms", "unstrained_a_by_Vegards_law_A": 3.139, "mean_strain_in_plane_percent": -1.18, "strain_along_growth_axis_percent": 0.82, "mean_tensile_stress_in_plane_GPa": -5.5, "mean_bond_lengths_A": {"Al–N": 1.885, "Ga–N": 1.936, "In–N": 2.074}, "band_gap_eV": {"HSE06": 4.749, "HSE06 with spin–orbit coupling": 4.742}, "HSE06_valleys_above_conduction_edge_eV": {"Γ": [0.0], "U": [1.16, 1.14, 1.14], "K": [1.32], "M": [2.03, 2.03, 2.03]}, "r2SCAN_splitting_of_top_two_valence_bands_by_strain_and_the_cells_low_symmetry_eV": 0.032, "structure_before_relaxing": {"cell_A": [[6.204, 0.0, 0.0], [-3.102, 5.373, 0.0], [0.0, 0.0, 10.158]], "symbols": ["Al", "N", "In", "N", "Al", "N", "Al", "N", "Al", "N", "Al", "N", "Al", "N", "Al", "N", "Al", "N", "Al", "N", "Ga", "N", "Al", "N", "Al", "N", "Al", "N", "Al", "N", "Ga", "N"], "positions_A": [[-0.0, 1.791, 1.27], [-0.0, 1.791, 3.174], [1.551, 0.895, 3.809], [1.551, 0.895, 0.635], [-0.0, 1.791, 6.349], [-0.0, 1.791, 8.253], [1.551, 0.895, 8.888], [1.551, 0.895, 5.714], [-1.551, 4.477, 1.27], [-1.551, 4.477, 3.174], [-0.0, 3.582, 3.809], [-0.0, 3.582, 0.635], [-1.551, 4.477, 6.349], [-1.551, 4.477, 8.253], [-0.0, 3.582, 8.888], [-0.0, 3.582, 5.714], [3.102, 1.791, 1.27], [3.102, 1.791, 3.174], [4.653, 0.895, 3.809], [4.653, 0.895, 0.635], [3.102, 1.791, 6.349], [3.102, 1.791, 8.253], [4.653, 0.895, 8.888], [4.653, 0.895, 5.714], [1.551, 4.477, 1.27], [1.551, 4.477, 3.174], [3.102, 3.582, 3.809], [3.102, 3.582, 0.635], [1.551, 4.477, 6.349], [1.551, 4.477, 8.253], [3.102, 3.582, 8.888], [3.102, 3.582, 5.714]]}, "structure_after_relaxing": {"cell_A": [[6.204, 0.0, 0.0], [-3.102, 5.373, 0.0], [0.0, 0.0, 10.169]], "symbols": ["Al", "N", "In", "N", "Al", "N", "Al", "N", "Al", "N", "Al", "N", "Al", "N", "Al", "N", "Al", "N", "Al", "N", "Ga", "N", "Al", "N", "Al", "N", "Al", "N", "Al", "N", "Ga", "N"], "positions_A": [[-0.014, 1.801, 1.218], [-0.119, 1.864, 3.091], [1.546, 0.897, 3.839], [1.549, 0.893, 0.644], [-0.021, 1.804, 6.404], [-0.015, 1.797, 8.302], [1.541, 0.89, 8.896], [1.516, 0.878, 5.939], [-1.542, 4.462, 1.233], [-1.544, 4.341, 3.103], [-0.01, 3.574, 3.792], [0.013, 3.59, 0.615], [-1.548, 4.454, 6.394], [-1.52, 4.48, 8.281], [0.006, 3.585, 8.895], [-0.006, 3.576, 5.718], [3.117, 1.791, 1.23], [3.222, 1.857, 3.107], [4.659, 0.907, 3.779], [4.655, 0.878, 0.625], [3.129, 1.803, 6.4], [3.11, 1.758, 8.34], [4.657, 0.882, 8.908], [4.694, 0.884, 5.692], [1.544, 4.479, 1.275], [1.547, 4.477, 3.19], [3.114, 3.579, 3.778], [3.09, 3.591, 0.685], [1.549, 4.479, 6.321], [1.513, 4.499, 8.224], [3.088, 3.595, 8.916], [3.11, 3.62, 5.698]]}}, "second_layer": {"material": "Al0.9375Ga0.0625N", "cell": "one special quasirandom structure of 32 atoms", "unstrained_a_by_Vegards_law_A": 3.107, "mean_strain_in_plane_percent": -0.16, "strain_along_growth_axis_percent": 0.13, "mean_tensile_stress_in_plane_GPa": -0.7, "mean_bond_lengths_A": {"Al–N": 1.887, "Ga–N": 1.938}, "band_gap_eV": {"HSE06": 5.474, "HSE06 with spin–orbit coupling": 5.474}, "HSE06_valleys_above_conduction_edge_eV": {"Γ": [0.0], "U": [0.77, 0.77, 0.77], "K": [0.87], "M": [1.62, 1.62, 1.62]}, "r2SCAN_splitting_of_top_two_valence_bands_by_strain_and_the_cells_low_symmetry_eV": 0.139, "structure_before_relaxing": {"cell_A": [[6.204, 0.0, 0.0], [-3.102, 5.373, 0.0], [0.0, 0.0, 9.976]], "symbols": ["Al", "N", "Al", "N", "Al", "N", "Al", "N", "Al", "N", "Al", "N", "Al", "N", "Al", "N", "Al", "N", "Al", "N", "Al", "N", "Al", "N", "Al", "N", "Al", "N", "Al", "N", "Ga", "N"], "positions_A": [[-0.0, 1.791, 1.247], [-0.0, 1.791, 3.117], [1.551, 0.895, 3.741], [1.551, 0.895, 0.623], [-0.0, 1.791, 6.235], [-0.0, 1.791, 8.105], [1.551, 0.895, 8.729], [1.551, 0.895, 5.611], [-1.551, 4.477, 1.247], [-1.551, 4.477, 3.117], [-0.0, 3.582, 3.741], [-0.0, 3.582, 0.623], [-1.551, 4.477, 6.235], [-1.551, 4.477, 8.105], [-0.0, 3.582, 8.729], [-0.0, 3.582, 5.611], [3.102, 1.791, 1.247], [3.102, 1.791, 3.117], [4.653, 0.895, 3.741], [4.653, 0.895, 0.623], [3.102, 1.791, 6.235], [3.102, 1.791, 8.105], [4.653, 0.895, 8.729], [4.653, 0.895, 5.611], [1.551, 4.477, 1.247], [1.551, 4.477, 3.117], [3.102, 3.582, 3.741], [3.102, 3.582, 0.623], [1.551, 4.477, 6.235], [1.551, 4.477, 8.105], [3.102, 3.582, 8.729], [3.102, 3.582, 5.611]]}, "structure_after_relaxing": {"cell_A": [[6.204, 0.0, 0.0], [-3.102, 5.373, 0.0], [0.0, 0.0, 9.979]], "symbols": ["Al", "N", "Al", "N", "Al", "N", "Al", "N", "Al", "N", "Al", "N", "Al", "N", "Al", "N", "Al", "N", "Al", "N", "Al", "N", "Al", "N", "Al", "N", "Al", "N", "Al", "N", "Ga", "N"], "positions_A": [[0.0, 1.791, 1.232], [0.0, 1.791, 3.129], [1.549, 0.896, 3.728], [1.552, 0.895, 0.638], [0.0, 1.791, 6.221], [0.0, 1.791, 8.125], [1.551, 0.896, 8.717], [1.548, 0.897, 5.622], [-1.545, 4.481, 1.244], [-1.548, 4.479, 3.139], [0.0, 3.58, 3.728], [-0.0, 3.583, 0.638], [-1.549, 4.479, 6.21], [-1.517, 4.497, 8.103], [-0.0, 3.581, 8.717], [0.0, 3.578, 5.622], [3.102, 1.784, 1.244], [3.102, 1.788, 3.139], [4.655, 0.896, 3.728], [4.652, 0.895, 0.638], [3.102, 1.788, 6.21], [3.102, 1.751, 8.103], [4.653, 0.896, 8.717], [4.656, 0.897, 5.622], [1.545, 4.481, 1.244], [1.548, 4.479, 3.139], [3.102, 3.582, 3.724], [3.102, 3.582, 0.699], [1.549, 4.479, 6.21], [1.517, 4.497, 8.103], [3.102, 3.582, 8.725], [3.102, 3.582, 5.625]]}}, "superlattice_before_relaxing": {"cell_A": [[6.204, 0.0, 0.0], [-3.102, 5.373, 0.0], [0.0, 0.0, 30.222]], "symbols": ["Al", "N", "In", "N", "Al", "N", "Al", "N", "Al", "N", "Al", "N", "Al", "N", "Al", "N", "Al", "N", "Al", "N", "Ga", "N", "Al", "N", "Al", "N", "Al", "N", "Al", "N", "Ga", "N", "Al", "N", "In", "N", "Al", "N", "Al", "N", "Al", "N", "Al", "N", "Al", "N", "Al", "N", "Al", "N", "Al", "N", "Al", "N", "Al", "N", "Al", "N", "Al", "N", "Al", "N", "Al", "N", "Al", "N", "Al", "N", "Al", "N", "Al", "N", "Al", "N", "Al", "N", "Al", "N", "Ga", "N", "Al", "N", "Al", "N", "Al", "N", "Al", "N", "Al", "N", "Al", "N", "Al", "N", "Al", "N"], "positions_A": [[-0.014, 1.801, 1.218], [-0.119, 1.864, 3.091], [1.546, 0.897, 3.839], [1.549, 0.893, 0.644], [-0.021, 1.804, 6.404], [-0.015, 1.797, 8.302], [1.541, 0.89, 8.896], [1.516, 0.878, 5.939], [-1.542, 4.462, 1.233], [-1.544, 4.341, 3.103], [-0.01, 3.574, 3.792], [0.013, 3.59, 0.615], [-1.548, 4.454, 6.394], [-1.52, 4.48, 8.281], [0.006, 3.585, 8.895], [-0.006, 3.576, 5.718], [3.117, 1.791, 1.23], [3.222, 1.857, 3.107], [4.659, 0.907, 3.779], [4.655, 0.878, 0.625], [3.129, 1.803, 6.4], [3.11, 1.758, 8.34], [4.657, 0.882, 8.908], [4.694, 0.884, 5.692], [1.544, 4.479, 1.275], [1.547, 4.477, 3.19], [3.114, 3.579, 3.778], [3.09, 3.591, 0.685], [1.549, 4.479, 6.321], [1.513, 4.499, 8.224], [3.088, 3.595, 8.916], [3.11, 3.62, 5.698], [-0.014, 1.801, 11.387], [-0.119, 1.864, 13.26], [1.546, 0.897, 14.008], [1.549, 0.893, 10.813], [-1.542, 4.462, 11.401], [-1.544, 4.341, 13.272], [-0.01, 3.574, 13.961], [0.013, 3.59, 10.784], [3.117, 1.791, 11.399], [3.222, 1.857, 13.276], [4.659, 0.907, 13.948], [4.655, 0.878, 10.794], [1.544, 4.479, 11.444], [1.547, 4.477, 13.359], [3.114, 3.579, 13.946], [3.09, 3.591, 10.853], [0.0, 1.791, 16.485], [0.0, 1.791, 18.382], [1.549, 0.896, 18.981], [1.552, 0.895, 15.891], [0.0, 1.791, 21.474], [0.0, 1.791, 23.378], [1.551, 0.896, 23.97], [1.548, 0.897, 20.875], [-1.545, 4.481, 16.497], [-1.548, 4.479, 18.392], [0.0, 3.58, 18.981], [0.0, 3.583, 15.891], [-1.549, 4.479, 21.463], [-1.517, 4.497, 23.356], [0.0, 3.581, 23.97], [0.0, 3.578, 20.875], [3.102, 1.784, 16.497], [3.102, 1.788, 18.392], [4.655, 0.896, 18.981], [4.652, 0.895, 15.891], [3.102, 1.788, 21.463], [3.102, 1.751, 23.356], [4.653, 0.896, 23.97], [4.656, 0.897, 20.875], [1.545, 4.481, 16.497], [1.548, 4.479, 18.392], [3.102, 3.582, 18.977], [3.102, 3.582, 15.952], [1.549, 4.479, 21.463], [1.517, 4.497, 23.356], [3.102, 3.582, 23.978], [3.102, 3.582, 20.878], [0.0, 1.791, 26.464], [0.0, 1.791, 28.361], [1.549, 0.896, 28.96], [1.552, 0.895, 25.87], [-1.545, 4.481, 26.476], [-1.548, 4.479, 28.372], [0.0, 3.58, 28.96], [0.0, 3.583, 25.87], [3.102, 1.784, 26.476], [3.102, 1.788, 28.372], [4.655, 0.896, 28.96], [4.652, 0.895, 25.87], [1.545, 4.481, 26.476], [1.548, 4.479, 28.372], [3.102, 3.582, 28.957], [3.102, 3.582, 25.931]]}, "superlattice_after_relaxing": {"cell_A": [[6.204, 0.0, 0.0], [-3.102, 5.373, 0.0], [0.0, 0.0, 30.222]], "symbols": ["Al", "N", "In", "N", "Al", "N", "Al", "N", "Al", "N", "Al", "N", "Al", "N", "Al", "N", "Al", "N", "Al", "N", "Ga", "N", "Al", "N", "Al", "N", "Al", "N", "Al", "N", "Ga", "N", "Al", "N", "In", "N", "Al", "N", "Al", "N", "Al", "N", "Al", "N", "Al", "N", "Al", "N", "Al", "N", "Al", "N", "Al", "N", "Al", "N", "Al", "N", "Al", "N", "Al", "N", "Al", "N", "Al", "N", "Al", "N", "Al", "N", "Al", "N", "Al", "N", "Al", "N", "Al", "N", "Ga", "N", "Al", "N", "Al", "N", "Al", "N", "Al", "N", "Al", "N", "Al", "N", "Al", "N", "Al", "N"], "positions_A": [[-0.017, 1.804, 1.225], [-0.121, 1.866, 3.095], [1.547, 0.898, 3.826], [1.551, 0.898, 0.67], [-0.024, 1.806, 6.389], [-0.017, 1.797, 8.292], [1.539, 0.89, 8.881], [1.514, 0.879, 5.93], [-1.55, 4.459, 1.224], [-1.55, 4.34, 3.098], [-0.011, 3.577, 3.778], [0.009, 3.588, 0.628], [-1.549, 4.455, 6.382], [-1.521, 4.48, 8.273], [0.005, 3.584, 8.882], [-0.008, 3.578, 5.709], [3.12, 1.804, 1.229], [3.222, 1.863, 3.106], [4.657, 0.907, 3.768], [4.653, 0.887, 0.632], [3.126, 1.803, 6.386], [3.108, 1.757, 8.331], [4.656, 0.882, 8.893], [4.691, 0.884, 5.685], [1.551, 4.478, 1.252], [1.549, 4.478, 3.178], [3.111, 3.582, 3.772], [3.093, 3.589, 0.628], [1.546, 4.48, 6.31], [1.511, 4.498, 8.216], [3.086, 3.594, 8.9], [3.107, 3.622, 5.694], [-0.016, 1.799, 11.374], [-0.121, 1.86, 13.252], [1.549, 0.896, 13.988], [1.547, 0.891, 10.803], [-1.545, 4.461, 11.386], [-1.547, 4.339, 13.26], [-0.009, 3.574, 13.938], [0.012, 3.588, 10.775], [3.116, 1.79, 11.379], [3.222, 1.855, 13.256], [4.654, 0.906, 13.935], [4.655, 0.876, 10.782], [1.543, 4.478, 11.427], [1.549, 4.477, 13.348], [3.113, 3.574, 13.928], [3.089, 3.59, 10.842], [-0.02, 1.802, 16.525], [-0.013, 1.798, 18.409], [1.552, 0.895, 18.968], [1.553, 0.894, 16.097], [0.004, 1.789, 21.481], [0.002, 1.791, 23.382], [1.552, 0.896, 23.98], [1.551, 0.896, 20.869], [-1.55, 4.45, 16.524], [-1.55, 4.459, 18.411], [0.005, 3.581, 19.001], [-0.003, 3.577, 15.858], [-1.546, 4.481, 21.472], [-1.515, 4.498, 23.362], [-0.0, 3.58, 23.981], [0.006, 3.581, 20.887], [3.126, 1.803, 16.524], [3.119, 1.799, 18.411], [4.656, 0.891, 19.001], [4.655, 0.899, 15.857], [3.101, 1.785, 21.472], [3.103, 1.751, 23.362], [4.655, 0.898, 23.981], [4.657, 0.891, 20.888], [1.554, 4.475, 16.462], [1.553, 4.476, 18.373], [3.1, 3.583, 19.005], [3.109, 3.577, 15.854], [1.55, 4.478, 21.487], [1.518, 4.497, 23.372], [3.106, 3.581, 23.991], [3.1, 3.583, 20.895], [0.002, 1.791, 26.478], [0.003, 1.791, 28.375], [1.551, 0.898, 28.987], [1.552, 0.896, 25.877], [-1.544, 4.484, 26.49], [-1.548, 4.483, 28.382], [0.005, 3.586, 28.965], [-0.001, 3.582, 25.878], [3.102, 1.784, 26.49], [3.101, 1.788, 28.382], [4.654, 0.892, 28.967], [4.653, 0.898, 25.878], [1.545, 4.482, 26.481], [1.549, 4.481, 28.366], [3.098, 3.586, 28.96], [3.105, 3.582, 25.94]]}, "run_times": ["r²SCAN+rVV10 relaxation of a strained layer in VASP, 2 runs (32 atoms): 509 to 937 s each on 16 vCPUs (AMD EPYC, Intel Xeon).", "r²SCAN and HSE06 levels of a strained layer in VASP, 2 runs (32 atoms): 836 to 854 s each on 16 vCPUs (AMD EPYC).", "r²SCAN levels of a strained layer, without and with spin–orbit coupling, in VASP, 2 runs (32 atoms): 320 to 646 s each on 16 vCPUs (AMD EPYC, Intel Xeon).", "r²SCAN relaxation of the superlattice in VASP, 2 runs (96 atoms): 769 to 1,766 s each on 60 vCPUs (AMD EPYC, Intel Xeon)."]}